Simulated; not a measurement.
{"formula": "ScZr2Cu2", "space_group": "P4/mbm", "property": "orbital make-up of the electronic states", "method": {"name": "r²SCAN, with Löwdin's projections of the states", "program": "our DFT code", "known_error": "In our tests on 61 crystals, our DFT code and VASP agreed within 0.05 eV on a centre and 1 point on a share nine times in ten, but another choice of orbitals often changes a share by 10 to 60% of itself, and typically moves a centre by 0.1 eV, or by 0.3 for an early metal's d and 0.7 for a metal's p."}, "notes": ["Our DFT code projects the states on free atoms' orbitals, made orthogonal by Löwdin's method, and our own script averages over energy, so counts and shares are approximate.", "A shell's centre is the mean energy of the middle 80% of its filled states, over all its element's atoms, and its marks are the means around their 10% and 90% points. Its count includes its share of the bonds, so a formally empty shell has one too.", "Energies are from the Fermi level, and states are counted down to −12 eV, or −17 for Sc 3d and Zr 4d. A shell may have gaps between its marks, so its centre is a mean and needn't be a level. Weight in a distant band can pull a mark far out, and the centre too.", "Densities of states are of both spins, and are converged to about 5%, except beside narrow peaks and in dips. Those at the Fermi level are averaged over about 0.1 eV, so beside a steep edge they take in its tail.", "The rest of the states lies in shells that aren't named, such as most elements' outer s, or in no orbital, as between the atoms. Most metals' empty p shells aren't projected on, so their neighbours' counts and shares take in part of that weight.", "The d shell of Sc is wide enough to take in part of the neighbours' states, so its weight in the filled states and at the Fermi level can be too high."], "values": {"filled_shells": {"Sc 3d": {"electrons_per_atom": 1.7, "centre_eV": -1.31, "lower_mark_eV": -3.8, "upper_mark_eV": -0.2}, "Zr 4d": {"electrons_per_atom": 3.3, "centre_eV": -1.74, "lower_mark_eV": -4.3, "upper_mark_eV": -0.3}, "Cu 3d": {"electrons_per_atom": 9.6, "centre_eV": -3.69, "lower_mark_eV": -4.2, "upper_mark_eV": -3.0}}, "states_at_the_fermi_level_per_eV_per_atom": 1.04, "mean_states_per_eV_per_atom_in_ranges_from_the_fermi_level": {"−1.5 to 0 eV": 0.88, "−0.3 to 0 eV": 0.81, "0 to 0.3 eV": 1.38, "0 to 1.5 eV": 1.05}, "shares_at_the_fermi_level_percent": {"Zr 4d": 57, "Sc 3d": 20, "Cu 3d": 7, "the rest": 16}, "states_at_the_fermi_level_per_eV_per_atom_of_its_element": {"Sc 3d": 1.05, "Zr 4d": 1.48, "Cu 3d": 0.19}}, "structure": {"cell": {"a": 7.447, "c": 3.364}, "sites": [["Sc", "2a", 0, 0, 0], ["Zr", "4h", 0.1709, 0.6709, 0.5], ["Cu", "4g", 0.3775, 0.8775, 0]], "relaxed_in": "r²SCAN", "starting_structure": "a calculated one from the Alexandria database"}, "ground_state": {"method": "r²SCAN", "program": "our DFT code", "energy_above_hull_meV_per_atom": 77, "magnetic_order": "none"}, "notes_on_the_results": {"notes": ["Within 1.5 eV of the Fermi level the density of states, per eV and atom and averaged over about 0.1 eV, is highest (1.58) at +0.40 eV. It stays above half of that from −0.93 to +1.13 eV. Within 1.5 eV of the Fermi level it is lowest (0.40) at the lower end of that range."]}, "run_times": {"this_property": ["Our DFT code, r²SCAN single point with density of states (10 atoms, 275 k-points, 1,620-point k-mesh for the density of states): 11 s on 16 vCPUs (AMD EPYC)."]}}